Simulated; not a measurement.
{"formula": "Cu3N", "space_group": "Pm-3m", "property": "point defect", "of": {"defect": "C on N's site"}, "method": {"name": "r²SCAN supercell at one k-point, searched from several starting structures in PBEsol, corrected for its size, and set against HSE06's band edges", "program": "VASP 6.6.1, with our DFT code for the band edges and the permittivity, and pydefect 0.10.1 for the correction", "known_error": "Twenty-four acceptors' levels were 0.26 eV from measured ones on average, and mostly too deep; formation energies were 0.5 eV off for Schottky and Frenkel pairs, nearly all in halides, and a like calculation of neutral oxygen vacancies was 0.8 eV off."}, "notes": ["Charges from +1 to −1 were calculated, in a supercell of 64 atoms whose images lie 10.7 Å apart. There, at one mean-value k-point, away from Γ, VASP relaxed six defect structures with PBEsol, and then, with r²SCAN, the best at each charge that the defect held. A relaxation stops, often at its first step in the second functional, once it is predicted to gain under 4 meV more in the first or 8 meV in the second, and that gain is counted. One that runs out of steps may have up to 50 meV left. The size correction (after Kumagai and Oba) uses a static permittivity of 12.9.", "Aligned by the mean electrostatic potential, HSE06's valence-band top lies 0.70 eV below r²SCAN's, and its conduction-band bottom 0.09 eV below r²SCAN's, whose gap is 0.25 eV with the supercell's settings. Unless it is said below, a deep level stays put while those edges move, so its depth changes by that edge's shift."], "caution": "Some of these results are doubtful; see the notes after them.", "structure": {"cell": {"a": 3.788}, "sites": [["Cu", "3c", 0, 0.5, 0.5], ["N", "1b", 0.5, 0.5, 0.5]], "relaxed_in": "r²SCAN", "starting_structure": "a measured one from the Crystallography Open Database"}, "values": {"host_band_gap_eV": 0.87, "stable_charges": [0, -1], "transition_levels": [{"charges": "0/-1", "above_valence_band_eV": 0.2, "below_conduction_band_eV": 0.67, "kind": "probably a shallow acceptor"}], "formation_energy_with_fermi_level_at_valence_band_top_eV": {"0": 1.94, "-1": 2.13}, "formation_energy_with_fermi_level_in_mid_gap_eV": 1.7, "growth_for_these_energies": {"chemical_potentials_from_elements_at_0_K_eV": {"C": 0.0, "N": 0.0}, "in_equilibrium_with": ["the phases into which the crystal would decompose, in its place", "elemental C", "elemental Cu"]}, "unpaired_electrons": {"0": 1, "-1": 0}}, "ground_state": {"method": "r²SCAN", "program": "our DFT code", "energy_above_hull_meV_per_atom": 242, "magnetic_order": "none"}, "notes_on_the_results": {"notes": ["At a charge of 0 the hole has a wide orbital made of the band's own states, so that hole's energy is counted from the valence-band top, and moves with it from r²SCAN to HSE06.", "At a charge of −1, it has 6 Cu at 1.89 Å, where N had 6 Cu at 1.89 Å. At a charge of 0, with one unpaired electron, it has 6 Cu at 1.89 Å, where N had 6 Cu at 1.89 Å.", "By these energies the crystal can't form from N₂ at 1000 K and 1 bar (−1.03 eV for N), so, of the growths that its competing phases allow, the one that needs the least of that gas is taken, whether or not it is the best. These energies put the crystal 238 meV per atom above its competing phases of other formulas, so it is taken as level with them, which narrows the chemical potentials' range or fixes them.", "The following capture's numbers are only for information, and aren't settled, since a carrier has a wide orbital, which so small a cell confines. At a charge of 0 the defect can capture an electron from the conduction-band bottom, which frees 0.67 eV. The atoms then move, by 0.6 amu^½ Å in mass-weighted distance, and give 0.01 eV to phonons, so the emission peaks at 0.66 eV. They relax too little within the cell for the phonons' energy to be told from noise, but by a classical estimate the band is 0.06 eV wide at half its height at 300 K. The two states' parabolas cross 8.4 eV up, which is the classical barrier to capture without light. Any error in HSE06's gap passes into these energies.", "With the Fermi level at the valence-band top, the formation energy is 2.03 eV at a charge of +1. By these runs that charge is never stable, and in a larger cell the defect may not keep it.", "No growth is in equilibrium with so unstable a crystal. Its own atoms' chemical potentials are on average 0.24 eV higher than those that are used, and one element's may be several times that, which would shift the formation energies, but not the levels.", "The level (0/−1) is probably shallow, since nearly all of its depth is the correction for the cell's size. Only the nearest neighbours are listed, so longer bonds may be left out.", "The remaining notes are on the crystal's structure and ground state.", "Learned potentials relaxed some other structures of this formula and put them higher, and DFT didn't calculate them, so one may still be lower.", "In r²SCAN, a gap as narrow as this crystal's is often half the real one, or less."]}, "run_times": {"this_property": ["Our DFT code, r²SCAN single point (4 atoms, 256 k-points): 4 s on 4 vCPUs (AMD EPYC).", "Our DFT code, HSE06 single point with band energies (4 atoms, 256 k-points, bands at 1 k-point): 12 s on 16 vCPUs (AMD EPYC).", "Our DFT code, HSE06 single point (4 atoms, 256 k-points): 6 s on 16 vCPUs (AMD EPYC).", "Our DFT code, r²SCAN single point with band energies (4 atoms, 500 k-points, bands at 4 k-points): 5 s on 4 vCPUs (AMD EPYC).", "Our DFT code, r²SCAN DFPT Γ-point phonons, permittivity and Born charges with their ground state (4 atoms, 500 k-points, 5,324-point k-mesh for the density and further k-points of its own for the field's response): 89 s on 4 vCPUs (Intel Xeon).", "pydefect, finite-size charge corrections, 8 runs: 3 s each on 4 vCPUs (AMD EPYC), summing to 24 s.", "Its runs, timed or not, include those on the perfect crystal, and any on an element, but not those behind its hull of competing phases."]}}